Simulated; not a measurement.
{"formula": "CaAuAl", "space_group": "P4/nmm", "property": "plasma frequency and Fermi velocity", "method": {"name": "r²SCAN", "program": "The DFT code and BoltzTraP2 26.3.1", "known_error": "In our tests on 28 metals, its plasma frequencies missed the measured ones by 13% in the median and were mostly too high, most of all in the magnets Fe and FeSn, at 1.7 and 2.6 times the measured."}, "notes": ["BoltzTraP2 interpolated the bands from 360 irreducible k-points. The sums over the Fermi surface are at 300 K, without spin–orbit coupling. The plasma frequency is Drude's, unscreened. All electrons are taken to have one mean free path λ, which isn't calculated. Correlations that make electrons heavier are left out."], "caution": "The crystal's structure or ground state is in some doubt; see the notes after the results.", "structure": {"origin_choice": 2, "cell": {"a": 4.341, "c": 7.052}, "sites": [["Ca", "2c", 0.25, 0.25, 0.3479], ["Au", "2c", 0.25, 0.25, 0.795], ["Al", "2a", 0.75, 0.25, 0]], "relaxed_in": "r²SCAN", "starting_structure": "a calculated one from the Alexandria database"}, "values": {"plasma_frequency_eV": 5.32, "rms_fermi_velocity_1e5_m_per_s": 7.15, "resistivity_times_mean_free_path_1e-16_ohm_m2": 13.1, "lowest_plasma_frequency_eV": 2.62, "highest_plasma_frequency_eV": 6.25, "resistivity_times_mean_free_path_along_best_axis_1e-16_ohm_m2": 9.78, "resistivity_times_mean_free_path_along_worst_axis_1e-16_ohm_m2": 42.0}, "ground_state": {"method": "r²SCAN", "program": "dft", "energy_above_hull_meV_per_atom": 38, "magnetic_order": "none"}, "notes_on_the_results": {"notes": ["The plasma frequency is 6.25 eV in the ab plane and 2.62 along c, with a root mean square of 5.32. On their own k-mesh, these sums have 0.47 states per eV and atom at the Fermi level.", "The resistivity times λ is 9.78 × 10⁻¹⁶ Ω m² in the ab plane and 42.0 along c, with a harmonic mean of 13.1.", "The remaining notes are on the crystal's structure and ground state.", "The crystal lies 38 meV per atom above another structure of this formula, one from the Materials Project in space group Pnma."]}, "run_times": {"this_property": ["r²SCAN single point with band energies, 2 runs (6 atoms, 384 k-points): 7 s (bands at 160 k-points) and 8 s (bands at 72 k-points) on 4 vCPUs (AMD EPYC).", "r²SCAN single point with band energies, 3 runs (6 atoms, 384 k-points): from 4 s to 11 s (both of those: bands at 320 k-points) on 16 vCPUs, summing to 20 s.", "BoltzTraP2, band interpolation and Boltzmann transport, 3 runs (6 atoms, 5 bands): from 7 s (72 irreducible k-points) to 7 s (360 irreducible k-points) on 4 vCPUs (AMD EPYC), summing to 21 s.", "Together these used 7.7 vCPU-minutes."]}}